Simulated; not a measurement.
{"formula": "Cu2Cr3TaS8", "space_group": "R-3m", "property": "dielectric response", "method": {"name": "PBEsol+U (U = 2.8 eV on Cr) perturbation theory, at 0 K", "program": "dft", "known_error": "In our tests of PBEsol on magnetic insulators, nearly all with a U, the electronic permittivity was typically 17% above the measured one (17 crystals, whose mean errors ran from 5 to 40%), and the static one typically 15% off, mostly too high, and at worst by about 43% (19, many measured at room temperature)."}, "notes": ["The values leave out spin–orbit coupling.", "The remaining notes are on the crystal's structure and ground state.", "r²SCAN can choose the wrong magnetic order, or give one to a crystal that really has none."], "caution": "The crystal's structure or ground state is in some doubt; see the notes after the results.", "values": {"static_permittivity": null, "electronic_permittivity": null, "ionic_permittivity": null, "refractive_index": null, "principal_refractive_indices": null, "birefringence": null, "reflectance_below_the_gap": null, "electronic_polarisability_Å3_per_formula_unit": null, "static_permittivity_tensor": null, "electronic_permittivity_tensor": null, "born_charges_e": null, "infrared_active_frequencies_cm-1": null, "permittivity_that_each_adds": null, "other_optical_frequencies_cm-1": null, "highest_polar_longitudinal_frequency_cm-1": null}, "structure": {"cell": {"a": 7.084, "c": 16.985}, "sites": [["Cu", "6c", 0, 0, 0.3729], ["Cr", "9d", 0.5, 0, 0.5], ["Ta", "3a", 0, 0, 0], ["S", "6c", 0, 0, 0.2408], ["S", "18h", 0.1599, 0.8401, 0.0862]], "relaxed_in": "r²SCAN", "starting_structure": "a calculated one from the Materials Project"}, "ground_state": {"method": "r²SCAN", "program": "dft", "energy_above_hull_meV_per_atom": 0, "magnetic_order": "antiferromagnetic"}, "notes_on_the_results": {"notes": ["No permittivity is given. In r²SCAN the gap is under 0.3 eV, so the crystal was relaxed again in PBEsol+U, with a U of 2.8 eV on Cr. These results are for that crystal, and the structure that is given is the one from which it began. The new cell is 2.0% smaller, and its gap on the k-mesh is 0.13 eV. In PBEsol+U the crystal has no gap, so it screens a steady field completely.", "The remaining notes are on the crystal's structure and ground state.", "Calculated moments can open a gap as narrow as this crystal's in one that is really a metal, as r²SCAN's do in TaSe₂, though a real gap may also be wider."]}, "run_times": {"this_property": ["r²SCAN+U single point, 6 runs (28 atoms, 25 k-points, spin-polarised): 17 to 68 s each on 4 vCPUs (Intel Xeon), summing to 3.7 min.", "r²SCAN+U single point (28 atoms, 196 k-points, spin-polarised): 32 s on 16 vCPUs (AMD EPYC).", "r²SCAN+U search for the lowest filling of the orbitals (28 atoms, 2×2×2 k-mesh, spin-polarised, light settings): 66 s on 4 vCPUs (Intel Xeon).", "r²SCAN+U relaxation (28 atoms, 108 k-points, spin-polarised, 6 steps): 54 s on 16 vCPUs (AMD EPYC).", "PBEsol+U single point, 6 runs (28 atoms, 25 k-points, spin-polarised): 23 to 92 s each on 4 vCPUs (Intel Xeon), summing to 4.9 min.", "PBEsol+U single point, 2 runs (28 atoms, spin-polarised): 15 s (108 k-points) and 16 s (128 k-points) on 16 vCPUs (AMD EPYC).", "PBEsol+U search for the lowest filling of the orbitals (28 atoms, 2×2×2 k-mesh, spin-polarised, light settings): 42 s on 4 vCPUs (Intel Xeon).", "PBEsol+U relaxation (28 atoms, 49 k-points, spin-polarised, 6 steps): 19 s on 16 vCPUs (AMD EPYC).", "PBEsol+U single point with band energies, 4 runs (28 atoms, 108 k-points, spin-polarised): from 18 s (bands at 10 k-points) to 30 s (bands at 36 k-points) on 16 vCPUs (AMD EPYC), summing to 93 s.", "Together these used 1.7 vCPU-hours."]}}